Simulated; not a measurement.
{"material": "amorphous SiO₂/largely crystalline HfO₂ with an oxide layer of 75% Ac and 25% Ga", "family": "dipole layers between amorphous silica and largely crystalline hafnia", "design": {"dopant": "Ac", "codopant": "Ga", "share": 25}, "added_cations_1e14_per_cm2": {"Ac": 5.44, "Ga": 1.81}, "method": "Learned potentials made this structure. NEP89 quenched the two films, and PET-MAD relaxed them, and then, with every mass set to 25 u, melted the middle of the stack at 5000 K, held it at 3200 K for 4.5 ps, cooled it to 1400 K in 9 ps and then to 100 K, and relaxed it. r²SCAN at 500 eV (PAW, Γ point, dipole correction) then relaxed it for up to 12 steps, towards 0.12 eV/Å. Atoms tagged 0 stayed where the potentials put them, and those tagged 2 moved as one body. The undoped stacks' and crystalline oxides' values were calculated beforehand in the DFT code, with the same PAW files. A threshold shift is the vacuum step of a blank, which is the same stack with a layer of HfO₂, less this stack's.", "check_against_measurements": "This method missed its check: for six elements, differences between mean shifts were 0.32 V off, where 0.25 was allowed and predicting no change gives 0.44. That supports a large change's direction, and not its size. The other quantities are unchecked. No measured shift was compared for Ac. No measured shift was compared for Ga.", "limits": "There is no silicon channel, gate metal or fixed charge, and the layer was put at the interface by hand. The potentials have no explicit long-range electrostatics. PET-MAD's energies favour large dipoles more than r²SCAN's do, so it probably exaggerates differences between layers. The slab's free faces can set its gap. The melt's height is fixed by an assumed volume for each oxide, which the added thickness mostly repeats.", "note": "This is one small glass. Its step scatters from glass to glass by 0.6 to 1.2 V, depending on the layer, so only the mean of many is a prediction. A state's shares are as the DFT code divides it among the atoms, and another division would give other shares.", "zero_of_the_shifts": "The blank only adds HfO₂ to HfO₂, which should shift nothing, yet its vacuum step lies 0.26 ± 0.05 V from that of the stack with no layer, for an unknown cause. So the zero of these shifts is unsure by about that much, and those from the blank were mostly more negative than the measured ones.", "threshold_shift_of_all_cells_V": {"mean": -0.491, "standard_error": 0.072, "cells": 126, "mean_from_the_stack_with_no_layer": -0.238}, "r2SCAN": {"vacuum_step_hafnia_less_silica_eV": -1.955, "slab_gap_eV": 3.63, "highest_filled_state_shares": {"O": 0.95, "Si": 0.02, "Hf": 0.0, "Ga": 0.01, "Ac": 0.02}, "lowest_empty_state_shares": {"O": 0.47, "Si": 0.0, "Hf": 0.53, "Ga": 0.0, "Ac": 0.0}, "threshold_shift_V": 0.011, "largest_force_left_eV_per_angstrom": 0.107, "dopants": {"Ac": {"effective_coordination_number": 5.65, "oxygen_bond_angstrom": 2.546, "share_of_its_oxygens_on_Si": 0.73, "share_of_its_oxygens_on_Hf": 0.43}, "Ga": {"effective_coordination_number": 4.31, "oxygen_bond_angstrom": 1.874, "share_of_its_oxygens_on_Si": 0.67, "share_of_its_oxygens_on_Hf": 0.22}}, "Si_O_Si_bridges": 38, "oxygens_on_one_Si": 21, "O_O_bonds": 0}, "structure_from_the_learned_potentials": {"cell_angstrom": [10.5, 10.5, 30.0], "elements": "O O O O O Si Si O Si Si Si Si O O O O O O Si O O O Si O Si Si O Si Si O O O O O O Si O O O O Si O O O O Si Si Si O O O Si Si Si O O O O O O O Si O O O Si O O Si Si O O Hf Hf O Hf Hf O Hf O O O O O Hf O O O O Hf O O Hf Hf Hf Hf Hf O Hf O O Hf Hf O O O O O O O O Hf O O Hf O Hf O O O O O Hf O O Hf O O O O O Hf O O O O Hf O Hf O O O Hf O Ga O O O O O O Ac O Ac Ac O O O O Ac O Ga Ac Ac", "tags": "11100010101011010011110001001100010111001110101101010011110111000111000021212112221112111112212111112221211122222222222121111112212221112112122211111111111111111111", "positions_angstrom": [[7.333, 0.735, 9.9], [1.284, 7.905, 9.95], [10.16, 4.632, 16.448], [3.056, 2.138, 5.477], [9.836, 2.84, 7.769], [6.588, 8.017, 8.726], [0.365, 6.234, 16.218], [6.633, 6.939, 7.522], [2.822, 8.242, 9.523], [5.746, 5.693, 7.034], [10.101, 0.557, 15.13], [9.728, 3.36, 6.215], [4.876, 0.307, 10.89], [3.685, 5.312, 12.359], [7.892, 8.933, 8.572], [1.025, 1.551, 12.49], [4.562, 0.267, 6.644], [6.863, 2.815, 7.709], [6.634, 7.961, 13.376], [9.604, 9.981, 16.277], [6.564, 1.727, 12.31], [6.882, 7.494, 10.248], [1.737, 2.535, 6.31], [1.404, 1.349, 7.386], [3.181, 6.99, 6.89], [0.514, 6.455, 10.112], [0.522, 5.616, 8.718], [4.098, 9.515, 7.51], [6.835, 3.319, 16.845], [9.994, 3.458, 11.626], [2.936, 9.624, 8.662], [5.341, 8.984, 8.4], [10.031, 4.957, 6.34], [8.987, 9.358, 10.692], [1.696, 6.51, 6.488], [8.345, 7.859, 10.948], [3.753, 8.357, 10.852], [1.263, 5.896, 11.48], [3.284, 7.019, 8.524], [5.412, 4.876, 8.395], [0.748, 2.536, 11.24], [0.548, 1.675, 9.874], [5.812, 6.576, 13.377], [1.871, 3.975, 7.079], [0.095, 1.996, 15.825], [6.883, 3.196, 6.115], [4.282, 6.085, 13.674], [2.2, 4.663, 12.188], [3.531, 8.483, 6.388], [3.386, 7.415, 13.978], [0.426, 2.668, 5.354], [4.34, 9.572, 11.788], [5.512, 3.273, 8.51], [0.095, 1.511, 8.342], [9.492, 6.77, 10.574], [8.027, 7.736, 12.533], [1.631, 4.268, 13.638], [5.786, 4.454, 17.265], [6.562, 4.777, 5.985], [2.115, 3.472, 11.092], [7.684, 3.297, 15.492], [8.455, 10.21, 9.361], [9.449, 0.382, 8.244], [4.343, 6.039, 6.309], [8.344, 2.953, 5.507], [6.131, 1.39, 10.817], [5.595, 2.707, 10.012], [5.66, 9.131, 12.693], [0.892, 5.282, 7.18], [4.426, 1.811, 6.268], [4.299, 2.592, 7.691], [5.72, 2.302, 5.419], [7.349, 1.805, 24.216], [0.105, 8.408, 20.471], [2.096, 0.662, 24.635], [1.888, 5.462, 19.16], [3.848, 1.812, 24.215], [4.037, 9.636, 18.906], [7.467, 0.298, 20.518], [2.093, 5.915, 24.643], [0.346, 3.065, 22.636], [9.096, 8.355, 24.584], [6.063, 1.816, 19.95], [2.166, 9.352, 20.812], [3.82, 2.919, 20.375], [5.601, 0.661, 24.638], [3.662, 4.313, 18.859], [7.216, 5.322, 19.286], [2.167, 10.04, 17.095], [7.406, 3.456, 20.225], [0.45, 9.383, 18.81], [0.343, 5.59, 22.828], [3.844, 7.065, 24.213], [5.358, 0.555, 18.125], [9.096, 9.723, 23.106], [4.129, 8.407, 20.495], [7.642, 6.531, 20.835], [5.516, 4.186, 20.909], [0.445, 2.67, 20.511], [0.914, 6.679, 20.267], [9.094, 5.913, 24.646], [0.345, 1.808, 24.216], [5.597, 9.726, 23.11], [8.843, 1.99, 20.48], [5.596, 5.917, 24.642], [8.796, 7.651, 19.832], [5.716, 7.03, 20.502], [3.665, 1.687, 18.627], [7.348, 0.34, 22.818], [5.595, 3.104, 24.59], [9.097, 3.1, 24.598], [2.095, 9.729, 23.106], [2.093, 8.356, 24.579], [0.345, 8.316, 22.626], [7.346, 7.062, 24.215], [0.345, 0.343, 22.82], [9.096, 4.472, 23.123], [7.355, 3.063, 22.637], [5.592, 8.358, 24.585], [10.402, 6.245, 14.601], [3.847, 8.317, 22.626], [3.469, 6.897, 19.242], [5.258, 5.73, 18.834], [2.117, 4.143, 20.902], [5.71, 9.722, 21.029], [9.938, 2.992, 17.499], [2.157, 1.617, 20.686], [7.351, 8.312, 22.628], [3.845, 5.59, 22.83], [7.045, 8.558, 14.8], [3.849, 0.343, 22.822], [5.596, 4.478, 23.12], [2.098, 3.103, 24.59], [4.272, 5.194, 15.001], [8.825, 4.704, 21.077], [5.817, 2.02, 16.726], [0.344, 7.064, 24.212], [9.93, 7.238, 17.152], [2.107, 0.208, 19.024], [9.095, 0.657, 24.636], [9.133, 9.835, 21.069], [7.348, 5.589, 22.829], [2.093, 4.476, 23.119], [3.848, 3.065, 22.633], [0.548, 9.009, 16.977], [1.372, 7.795, 15.8], [0.532, 1.621, 18.672], [0.9, 10.322, 14.43], [0.29, 4.069, 19.03], [7.184, 10.225, 18.654], [8.855, 0.968, 14.219], [1.151, 7.973, 13.406], [5.413, 9.959, 16.49], [9.7, 3.805, 13.919], [6.469, 0.818, 14.435], [5.644, 7.179, 17.568], [3.104, 9.931, 12.769], [3.546, 1.71, 14.591], [1.763, 5.703, 17.112], [3.371, 3.452, 16.121], [7.948, 3.039, 18.092], [2.291, 0.892, 13.593], [7.749, 8.286, 17.138], [3.75, 8.2, 16.434]]}, "structure_after_r2SCAN": {"cell_angstrom": [10.5, 10.5, 30.0], "elements": "O O O O O Si Si O Si Si Si Si O O O O O O Si O O O Si O Si Si O Si Si O O O O O O Si O O O O Si O O O O Si Si Si O O O Si Si Si O O O O O O O Si O O O Si O O Si Si O O Hf Hf O Hf Hf O Hf O O O O O Hf O O O O Hf O O Hf Hf Hf Hf Hf O Hf O O Hf Hf O O O O O O O O Hf O O Hf O Hf O O O O O Hf O O Hf O O O O O Hf O O O O Hf O Hf O O O Hf O Ga O O O O O O Ac O Ac Ac O O O O Ac O Ga Ac Ac", "tags": "11100010101011010011110001001100010111001110101101010011110111000111000021212112221112111112212111112221211122222222222121111112212221112112122211111111111111111111", "positions_angstrom": [[7.317, 0.749, 9.875], [1.268, 7.909, 9.94], [10.054, 4.624, 16.208], [3.056, 2.138, 5.477], [9.836, 2.84, 7.769], [6.588, 8.017, 8.726], [0.201, 6.236, 15.96], [6.633, 6.939, 7.522], [2.807, 8.235, 9.507], [5.746, 5.693, 7.034], [9.967, 0.576, 14.957], [9.728, 3.36, 6.215], [4.845, 0.293, 10.745], [3.725, 5.29, 12.283], [7.892, 8.933, 8.572], [0.885, 1.738, 12.5], [4.562, 0.267, 6.644], [6.863, 2.815, 7.709], [6.552, 8.019, 13.295], [9.408, 10.007, 16.081], [6.463, 1.718, 12.277], [6.89, 7.476, 10.233], [1.737, 2.535, 6.31], [1.404, 1.349, 7.386], [3.181, 6.99, 6.89], [0.516, 6.443, 10.108], [0.522, 5.616, 8.718], [4.098, 9.515, 7.51], [6.658, 3.234, 16.864], [10.029, 3.612, 11.382], [2.936, 9.624, 8.662], [5.341, 8.984, 8.4], [10.031, 4.957, 6.34], [8.982, 9.386, 10.681], [1.696, 6.51, 6.488], [8.336, 7.888, 10.933], [3.763, 8.32, 10.806], [1.305, 5.881, 11.433], [3.284, 7.019, 8.524], [5.412, 4.876, 8.395], [0.75, 2.613, 11.144], [0.583, 1.64, 9.859], [5.775, 6.613, 13.265], [1.871, 3.975, 7.079], [0.017, 1.991, 15.666], [6.883, 3.196, 6.115], [4.226, 6.167, 13.57], [2.242, 4.648, 12.129], [3.531, 8.483, 6.388], [3.293, 7.484, 13.782], [0.426, 2.668, 5.354], [4.271, 9.608, 11.68], [5.512, 3.273, 8.51], [0.095, 1.511, 8.342], [9.515, 6.81, 10.62], [7.981, 7.833, 12.509], [1.696, 4.235, 13.588], [5.557, 4.346, 17.188], [6.562, 4.777, 5.985], [2.168, 3.465, 11.02], [7.795, 3.22, 15.714], [8.44, 10.227, 9.351], [9.449, 0.382, 8.244], [4.343, 6.039, 6.309], [8.344, 2.953, 5.507], [6.087, 1.381, 10.78], [5.581, 2.723, 10.004], [5.573, 9.181, 12.61], [0.892, 5.282, 7.18], [4.426, 1.811, 6.268], [4.299, 2.592, 7.691], [5.72, 2.302, 5.419], [7.015, 1.75, 24.049], [-0.205, 8.373, 20.285], [1.762, 0.607, 24.468], [1.572, 5.426, 18.964], [3.515, 1.757, 24.048], [3.713, 9.597, 18.774], [7.142, 0.275, 20.369], [1.76, 5.86, 24.476], [0.012, 3.01, 22.47], [8.762, 8.3, 24.417], [5.72, 1.786, 19.853], [1.824, 9.326, 20.668], [3.486, 2.874, 20.18], [5.267, 0.606, 24.471], [3.336, 4.271, 18.689], [6.908, 5.283, 19.19], [1.884, 10.021, 16.946], [7.09, 3.408, 20.134], [0.142, 9.324, 18.624], [0.01, 5.535, 22.661], [3.51, 7.01, 24.046], [5.044, 0.501, 17.962], [8.763, 9.668, 22.939], [3.796, 8.365, 20.319], [7.319, 6.509, 20.685], [5.171, 4.165, 20.766], [0.088, 2.666, 20.289], [0.599, 6.649, 20.077], [8.76, 5.858, 24.479], [0.012, 1.753, 24.049], [5.264, 9.671, 22.943], [8.523, 1.938, 20.434], [5.262, 5.862, 24.475], [8.481, 7.596, 19.653], [5.399, 7.006, 20.369], [3.353, 1.648, 18.46], [7.015, 0.285, 22.651], [5.262, 3.048, 24.423], [8.763, 3.045, 24.431], [1.762, 9.674, 22.94], [1.759, 8.301, 24.412], [0.012, 8.261, 22.459], [7.013, 7.007, 24.048], [0.012, 0.288, 22.653], [8.762, 4.417, 22.956], [7.022, 3.008, 22.47], [5.259, 8.303, 24.418], [10.319, 6.174, 14.335], [3.513, 8.262, 22.46], [3.163, 6.854, 19.088], [4.962, 5.668, 18.704], [1.783, 4.132, 20.735], [5.383, 9.682, 20.883], [9.615, 3.01, 17.206], [1.81, 1.611, 20.505], [7.017, 8.257, 22.461], [3.511, 5.534, 22.663], [6.904, 8.632, 14.722], [3.516, 0.288, 22.655], [5.262, 4.422, 22.953], [1.764, 3.048, 24.423], [4.182, 5.368, 14.958], [8.537, 4.665, 20.936], [5.713, 1.923, 16.621], [0.011, 7.009, 24.045], [9.716, 7.199, 16.905], [1.767, 0.199, 18.84], [8.761, 0.602, 24.469], [8.789, 9.761, 20.912], [7.014, 5.534, 22.662], [1.76, 4.421, 22.952], [3.514, 3.01, 22.466], [0.296, 8.976, 16.769], [1.139, 7.797, 15.582], [0.149, 1.589, 18.511], [0.759, 10.335, 14.251], [-0.013, 4.051, 18.796], [6.871, 10.197, 18.524], [8.747, 1.047, 14.043], [1.006, 8.021, 13.18], [5.112, 9.891, 16.372], [9.629, 3.725, 13.718], [6.306, 0.736, 14.387], [5.418, 7.098, 17.468], [2.964, 10.015, 12.534], [3.472, 1.683, 14.451], [1.586, 5.749, 16.915], [3.058, 3.55, 15.826], [7.699, 2.994, 18.152], [2.176, 0.907, 13.478], [7.517, 8.252, 17.075], [3.494, 8.078, 16.33]]}, "run_times": ["melt and quench of 2 cells with the learned potential PET-MAD, 64 runs (164 atoms): 3,773 to 7,438 s each on 4 vCPUs (AMD EPYC).", "r²SCAN relaxation, 128 runs (164 atoms): 340 to 8,489 s each on 16 vCPUs (AMD EPYC, Intel Xeon).", "HSE06 single point, 4 runs (164 atoms): 819 to 1,460 s each on 16 vCPUs (AMD EPYC)."]}